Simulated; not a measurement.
{"material": "amorphous SiO₂/largely crystalline HfO₂ with an oxide layer of 75% Ge and 25% Zr", "family": "dipole layers between amorphous silica and largely crystalline hafnia", "design": {"dopant": "Zr", "codopant": "Ge", "share": 75}, "added_cations_1e14_per_cm2": {"Ge": 5.44, "Zr": 1.81}, "method": "Learned potentials made this structure. NEP89 quenched the two films, and PET-MAD relaxed them, and then, with every mass set to 25 u, melted the middle of the stack at 5000 K, held it at 3200 K for 4.5 ps, cooled it to 1400 K in 9 ps and then to 100 K, and relaxed it. r²SCAN at 500 eV (PAW, Γ point, dipole correction) then relaxed it for up to 12 steps, towards 0.12 eV/Å. Atoms tagged 0 stayed where the potentials put them, and those tagged 2 moved as one body. The undoped stacks' and crystalline oxides' values were calculated beforehand in the DFT code, with the same PAW files. A threshold shift is the vacuum step of a blank, which is the same stack with a layer of HfO₂, less this stack's.", "check_against_measurements": "This method missed its check: for six elements, differences between mean shifts were 0.32 V off, where 0.25 was allowed and predicting no change gives 0.44. That supports a large change's direction, and not its size. The other quantities are unchecked. No measured shift was compared for Ge. No measured shift was compared for Zr.", "limits": "There is no silicon channel, gate metal or fixed charge, and the layer was put at the interface by hand. The potentials have no explicit long-range electrostatics. PET-MAD's energies favour large dipoles more than r²SCAN's do, so it probably exaggerates differences between layers. The slab's free faces can set its gap. The melt's height is fixed by an assumed volume for each oxide, which the added thickness mostly repeats.", "note": "This is one small glass. Its step scatters from glass to glass by 0.6 to 1.2 V, depending on the layer, so only the mean of many is a prediction. A state's shares are as the DFT code divides it among the atoms, and another division would give other shares.", "zero_of_the_shifts": "The blank only adds HfO₂ to HfO₂, which should shift nothing, yet its vacuum step lies 0.26 ± 0.05 V from that of the stack with no layer, for an unknown cause. So the zero of these shifts is unsure by about that much, and those from the blank were mostly more negative than the measured ones. This layer's mean shift is negative from the blank and positive from the stack with no layer, so the calculation doesn't show which way it moves a threshold.", "threshold_shift_of_all_cells_V": {"mean": -0.076, "standard_error": 0.07, "cells": 124, "mean_from_the_stack_with_no_layer": 0.179}, "r2SCAN": {"vacuum_step_hafnia_less_silica_eV": -1.292, "slab_gap_eV": 4.023, "highest_filled_state_shares": {"Si": 0.0, "O": 0.94, "Hf": 0.05, "Ge": 0.0, "Zr": 0.0}, "lowest_empty_state_shares": {"Si": 0.03, "O": 0.59, "Hf": 0.05, "Ge": 0.27, "Zr": 0.06}, "threshold_shift_V": -0.252, "largest_force_left_eV_per_angstrom": 0.05, "dopants": {"Ge": {"effective_coordination_number": 4.0, "oxygen_bond_angstrom": 1.767, "share_of_its_oxygens_on_Si": 0.18, "share_of_its_oxygens_on_Hf": 0.68}, "Zr": {"effective_coordination_number": 5.21, "oxygen_bond_angstrom": 2.076, "share_of_its_oxygens_on_Si": 0.4, "share_of_its_oxygens_on_Hf": 0.5}}, "Si_O_Si_bridges": 43, "oxygens_on_one_Si": 10, "O_O_bonds": 0}, "structure_from_the_learned_potentials": {"cell_angstrom": [10.5, 10.5, 29.0], "elements": "Si O Si Si Si O O O O Si O O Si O O O O O Si O O Si O O Si Si O Si O Si O O O O Si O O Si O Si O O O Si Si O Si Si Si O Si O O O Si O O O O O O O O Si O O O O O Si O O Hf O Hf O O O O O O Hf O O O Hf Hf O Hf O O Hf Hf Hf O O Hf O Hf O O Hf Hf Hf O Hf O O O Hf O O Hf Hf Hf O O O O O O Hf O O Hf O O O O O O O O O O Hf O O Hf Hf O O O O Ge O O Ge O O O Zr O O O O O Ge O O O Ge O O Ge Ge Zr O", "tags": "000010011100010000011100110110011101101110000110110000111001101111001000221212122212212122222111211121122122221122122121122111222221111112111111111111111111111111111111", "positions_angstrom": [[8.664, 9.329, 6.173], [10.185, 8.838, 6.112], [7.684, 6.596, 6.026], [7.259, 2.282, 8.452], [7.925, 8.787, 11.522], [2.057, 10.131, 6.094], [5.978, 1.662, 7.658], [2.475, 5.342, 10.87], [4.13, 6.705, 12.263], [2.861, 2.431, 8.931], [9.453, 3.037, 5.179], [3.985, 9.291, 7.569], [4.941, 5.082, 6.199], [10.051, 10.366, 9.301], [10.035, 4.465, 7.428], [1.264, 8.725, 8.158], [8.048, 9.364, 7.693], [1.68, 3.224, 8.225], [7.469, 8.053, 8.492], [1.842, 10.144, 10.448], [3.59, 7.391, 9.603], [1.644, 1.048, 11.238], [6.226, 5.941, 5.683], [8.746, 0.332, 5.562], [5.304, 4.366, 9.095], [3.802, 6.251, 10.747], [8.416, 2.32, 7.336], [9.235, 0.733, 10.41], [4.255, 3.164, 9.128], [5.539, 1.998, 6.112], [4.389, 0.881, 5.842], [0.154, 6.033, 12.128], [0.298, 8.099, 10.558], [10.498, 1.375, 11.341], [3.386, 0.126, 6.883], [2.335, 2.217, 10.413], [0.282, 4.752, 9.843], [2.026, 5.938, 6.046], [8.495, 10.291, 11.462], [5.099, 9.822, 11.658], [6.785, 3.729, 9.021], [6.88, 1.986, 5.189], [7.811, 8.13, 5.424], [4.512, 8.522, 8.87], [0.859, 4.606, 8.342], [2.446, 1.132, 12.625], [5.887, 3.352, 16.241], [1.22, 8.806, 6.536], [0.972, 4.931, 11.297], [5.099, 5.338, 10.36], [9.922, 4.499, 5.799], [8.8, 5.603, 5.404], [1.813, 5.718, 7.647], [5.887, 7.891, 8.351], [0.043, 7.644, 12.114], [0.938, 3.65, 12.297], [8.061, 1.598, 9.711], [4.932, 5.23, 7.802], [3.539, 5.602, 5.581], [8.974, 7.972, 12.454], [0.647, 6.675, 18.163], [0.9, 5.006, 5.283], [4.866, 9.583, 10.064], [0.756, 9.295, 9.577], [7.898, 8.103, 10.041], [6.426, 8.944, 12.096], [4.967, 3.49, 5.888], [1.839, 7.519, 5.793], [1.152, 8.222, 13.125], [8.409, 1.913, 5.765], [7.998, 6.759, 7.64], [3.024, 1.074, 8.127], [6.09, 5.222, 22.295], [7.201, 3.472, 22.005], [7.006, 1.28, 18.4], [9.923, 10.469, 21.807], [0.595, 5.072, 20.212], [7.532, 1.723, 23.819], [5.959, 6.351, 15.206], [4.723, 1.719, 23.771], [9.922, 3.465, 21.803], [3.425, 10.469, 23.394], [9.384, 1.453, 16.248], [1.953, 10.468, 22.002], [7.203, 10.474, 22.005], [4.437, 10.041, 19.734], [0.838, 1.719, 22.284], [5.737, 5.221, 20.208], [0.84, 8.719, 22.287], [2.281, 8.72, 23.817], [2.28, 1.722, 23.81], [8.678, 3.469, 23.392], [0.84, 5.218, 22.285], [9.401, 3.52, 19.771], [5.687, 1.9, 19.846], [6.012, 8.69, 20.19], [6.09, 8.723, 22.293], [8.434, 1.612, 19.946], [9.826, 6.847, 19.597], [8.542, 7.537, 18.203], [4.674, 10.472, 21.811], [0.709, 0.399, 15.992], [4.112, 5.586, 16.571], [8.677, 10.471, 23.394], [7.534, 5.22, 23.821], [4.145, 0.36, 16.149], [9.975, 1.72, 23.763], [4.724, 5.221, 23.77], [1.952, 6.969, 22.003], [6.087, 1.722, 22.294], [5.266, 10.407, 17.941], [0.072, 3.607, 18.007], [3.426, 6.968, 23.395], [3.423, 3.469, 23.394], [9.862, 0.113, 19.699], [9.92, 6.968, 21.803], [4.724, 8.719, 23.767], [4.731, 9.005, 15.39], [2.281, 5.219, 23.816], [2.377, 9.841, 15.338], [0.573, 0.511, 18.094], [8.68, 6.97, 23.395], [7.534, 8.726, 23.82], [0.57, 1.834, 20.123], [4.924, 7.062, 19.6], [2.712, 3.22, 19.021], [4.672, 6.97, 21.81], [9.976, 5.217, 23.76], [4.672, 3.469, 21.811], [1.953, 3.471, 21.998], [9.976, 8.714, 23.763], [8.612, 2.674, 12.789], [0.05, 8.767, 20.118], [2.515, 1.381, 16.945], [9.637, 4.097, 14.549], [1.631, 5.03, 18.385], [3.601, 5.585, 18.785], [7.202, 6.973, 22.01], [9.254, 3.267, 16.528], [4.637, 3.694, 19.584], [7.378, 8.84, 15.982], [5.228, 7.222, 17.526], [7.93, 3.079, 18.004], [10.127, 9.241, 16.209], [7.977, 3.99, 13.789], [0.567, 1.615, 14.338], [4.26, 3.57, 12.728], [4.061, 1.843, 12.891], [4.779, 4.051, 15.28], [5.911, 1.792, 16.61], [8.345, 10.21, 18.283], [4.92, 5.316, 13.531], [3.917, 9.304, 12.613], [4.411, 1.358, 14.52], [2.329, 4.876, 16.558], [6.883, 5.004, 13.006], [5.402, 4.105, 17.623], [1.882, 1.646, 18.703], [5.2, 0.945, 11.867], [8.568, 5.24, 19.77], [3.492, 6.519, 14.786], [5.935, 7.894, 16.013], [2.937, 0.711, 19.657], [7.343, 3.662, 15.483], [8.709, 8.851, 17.117], [10.337, 2.747, 13.3], [2.965, 8.354, 14.018], [3.464, 8.371, 19.587]]}, "structure_after_r2SCAN": {"cell_angstrom": [10.5, 10.5, 29.0], "elements": "Si O Si Si Si O O O O Si O O Si O O O O O Si O O Si O O Si Si O Si O Si O O O O Si O O Si O Si O O O Si Si O Si Si Si O Si O O O Si O O O O O O O O Si O O O O O Si O O Hf O Hf O O O O O O Hf O O O Hf Hf O Hf O O Hf Hf Hf O O Hf O Hf O O Hf Hf Hf O Hf O O O Hf O O Hf Hf Hf O O O O O O Hf O O Hf O O O O O O O O O O Hf O O Hf Hf O O O O Ge O O Ge O O O Zr O O O O O Ge O O O Ge O O Ge Ge Zr O", "tags": "000010011100010000011100110110011101101110000110110000111001101111001000221212122212212122222111211121122122221122122121122111222221111112111111111111111111111111111111", "positions_angstrom": [[8.664, 9.329, 6.173], [10.185, 8.838, 6.112], [7.684, 6.596, 6.026], [7.259, 2.282, 8.452], [7.86, 8.786, 11.524], [2.057, 10.131, 6.094], [5.978, 1.662, 7.658], [2.418, 5.347, 10.881], [4.058, 6.706, 12.265], [2.852, 2.423, 8.942], [9.453, 3.037, 5.179], [3.985, 9.291, 7.569], [4.941, 5.082, 6.199], [9.993, 10.326, 9.283], [10.035, 4.465, 7.428], [1.264, 8.725, 8.158], [8.048, 9.364, 7.693], [1.68, 3.224, 8.225], [7.469, 8.053, 8.492], [1.78, 10.116, 10.44], [3.577, 7.39, 9.594], [1.576, 1.024, 11.217], [6.226, 5.941, 5.683], [8.746, 0.332, 5.562], [5.289, 4.364, 9.1], [3.753, 6.25, 10.742], [8.416, 2.32, 7.336], [9.192, 0.705, 10.394], [4.242, 3.16, 9.138], [5.539, 1.998, 6.112], [4.389, 0.881, 5.842], [0.068, 6.003, 12.109], [0.226, 8.056, 10.522], [10.444, 1.373, 11.285], [3.386, 0.126, 6.883], [2.316, 2.182, 10.415], [0.257, 4.73, 9.834], [2.026, 5.938, 6.046], [8.463, 10.274, 11.463], [5.027, 9.807, 11.659], [6.774, 3.73, 9.018], [6.88, 1.986, 5.189], [7.811, 8.13, 5.424], [4.512, 8.522, 8.87], [0.859, 4.606, 8.342], [2.326, 1.086, 12.627], [5.642, 3.227, 16.196], [1.22, 8.806, 6.536], [0.915, 4.909, 11.301], [5.05, 5.331, 10.368], [9.922, 4.499, 5.799], [8.8, 5.603, 5.404], [1.813, 5.718, 7.647], [5.887, 7.891, 8.351], [-0.054, 7.61, 12.077], [0.86, 3.637, 12.316], [8.02, 1.573, 9.706], [4.932, 5.23, 7.802], [3.539, 5.602, 5.581], [8.888, 7.94, 12.445], [0.347, 6.545, 18.1], [0.9, 5.006, 5.283], [4.839, 9.588, 10.057], [0.703, 9.266, 9.568], [7.862, 8.107, 10.043], [6.364, 8.952, 12.096], [4.967, 3.49, 5.888], [1.839, 7.519, 5.793], [1.045, 8.209, 13.077], [8.409, 1.913, 5.765], [7.998, 6.759, 7.64], [3.024, 1.074, 8.127], [5.714, 5.085, 22.244], [6.826, 3.335, 21.954], [6.711, 1.135, 18.371], [9.547, 10.333, 21.756], [0.265, 4.94, 20.148], [7.156, 1.586, 23.768], [5.783, 6.22, 15.187], [4.348, 1.582, 23.72], [9.546, 3.328, 21.752], [3.05, 10.332, 23.343], [9.181, 1.346, 16.146], [1.578, 10.332, 21.951], [6.828, 10.337, 21.954], [4.101, 9.915, 19.683], [0.462, 1.582, 22.233], [5.395, 5.089, 20.164], [0.464, 8.582, 22.236], [1.906, 8.583, 23.765], [1.905, 1.585, 23.759], [8.302, 3.332, 23.341], [0.464, 5.081, 22.234], [9.082, 3.386, 19.707], [5.372, 1.771, 19.805], [5.667, 8.555, 20.14], [5.715, 8.586, 22.242], [8.118, 1.462, 19.901], [9.517, 6.71, 19.528], [8.265, 7.4, 18.102], [4.298, 10.335, 21.76], [0.49, 0.276, 15.93], [3.828, 5.45, 16.526], [8.301, 10.335, 23.343], [7.158, 5.083, 23.77], [3.903, 0.25, 16.108], [9.6, 1.583, 23.712], [4.348, 5.084, 23.718], [1.576, 6.832, 21.952], [5.712, 1.586, 22.243], [4.968, 10.284, 17.908], [-0.201, 3.46, 17.95], [3.05, 6.831, 23.344], [3.048, 3.332, 23.343], [9.556, -0.023, 19.635], [9.545, 6.831, 21.752], [4.348, 8.582, 23.715], [4.514, 8.887, 15.363], [1.905, 5.082, 23.764], [2.182, 9.754, 15.271], [0.284, 0.382, 18.035], [8.304, 6.833, 23.344], [7.158, 8.589, 23.769], [0.242, 1.708, 20.071], [4.588, 6.929, 19.548], [2.4, 3.096, 18.985], [4.297, 6.833, 21.759], [9.6, 5.08, 23.709], [4.297, 3.333, 21.76], [1.577, 3.334, 21.947], [9.6, 8.578, 23.712], [8.529, 2.648, 12.717], [-0.282, 8.63, 20.059], [2.26, 1.254, 16.917], [9.441, 4.038, 14.552], [1.328, 4.9, 18.316], [3.292, 5.455, 18.726], [6.826, 6.836, 21.959], [8.982, 3.139, 16.476], [4.325, 3.552, 19.536], [7.131, 8.725, 15.916], [4.945, 7.094, 17.481], [7.65, 2.914, 17.937], [9.895, 9.122, 16.143], [7.808, 3.892, 13.74], [0.43, 1.569, 14.309], [4.118, 3.508, 12.696], [3.935, 1.785, 12.889], [4.544, 3.949, 15.241], [5.654, 1.671, 16.591], [8.076, 10.077, 18.2], [4.766, 5.238, 13.51], [3.826, 9.28, 12.579], [4.255, 1.284, 14.513], [2.052, 4.738, 16.493], [6.718, 4.921, 12.976], [5.125, 3.966, 17.582], [1.57, 1.526, 18.658], [5.11, 0.926, 11.879], [8.251, 5.102, 19.676], [3.301, 6.417, 14.742], [5.702, 7.758, 15.991], [2.607, 0.589, 19.632], [7.096, 3.494, 15.402], [8.471, 8.728, 17.033], [10.232, 2.747, 13.304], [2.857, 8.282, 13.952], [3.137, 8.25, 19.494]]}, "run_times": ["melt and quench of 2 cells with the learned potential PET-MAD, 64 runs (168 atoms): 2,061 to 5,232 s each on 4 vCPUs (AMD EPYC, Intel Xeon).", "r²SCAN relaxation, 128 runs (168 atoms): 105 to 713 s each on 16 vCPUs (AMD EPYC, Intel Xeon).", "HSE06 single point, 3 runs (168 atoms): 410 to 518 s each on 16 vCPUs (AMD EPYC)."]}